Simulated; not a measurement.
{"formula": "LaOF", "space_group": "P4/nmm", "property": "point defect", "of": {"defect": "Cl on O's site"}, "method": {"name": "r²SCAN supercell at one k-point, searched from several starting structures in PBEsol, relaxed in VASP, given its energies by single points in our DFT code, corrected for its size, and set against HSE06's band edges", "program": "VASP 6.6.1 for the supercells' structures, with our DFT code for their energies, our DFT code for the band edges and the permittivity, and pydefect 0.10.1 for the correction", "known_error": "Twenty donors' levels were 0.15 eV from measured ones on average, but the seven deeper than 0.1 eV were 0.4 off and the worst 1.4; formation energies were 0.5 eV off for Schottky and Frenkel pairs, nearly all in halides, and a like calculation of neutral oxygen vacancies was 0.8 eV off. All those tests but the oxygen vacancies' had VASP's energies for the supercells, and not our DFT code's. The cells weren't relaxed again in our DFT code, which would usually change the energies only slightly. A capture's relaxation and emission peak are more sensitive to that."}, "notes": ["Charges from +1 to −1 were calculated, in a supercell of 48 atoms whose images lie 10.0 Å apart. There, at one mean-value k-point, away from Γ, VASP relaxed eight defect structures with PBEsol, and then, with r²SCAN, the best at each charge that the defect held. A relaxation stops, often at its first step in the second functional, once it is predicted to gain under 4 meV more in the first or 8 meV in the second, and that gain is counted. One that runs out of steps may have up to 50 meV left. The size correction (after Kumagai and Oba) uses a static permittivity of 11.1 to 15.7 by axis.", "The remaining notes are on the crystal's structure and ground state.", "The gap in r²SCAN is typically 20 to 30% too narrow, by our tests."], "caution": "Some of these results are doubtful; see the notes after them.", "structure": {"origin_choice": 2, "cell": {"a": 4.076, "c": 5.827}, "sites": [["La", "2c", 0.25, 0.25, 0.2156], ["O", "2a", 0.75, 0.25, 0], ["F", "2b", 0.75, 0.25, 0.5]], "relaxed_in": "r²SCAN", "starting_structure": "a calculated one from the Materials Project"}, "values": {"host_band_gap_eV": 6.36, "stable_charges": [1, 0, -1], "transition_levels": [{"charges": "+1/0", "above_valence_band_eV": 5.24, "below_conduction_band_eV": 1.12}, {"charges": "0/-1", "above_valence_band_eV": 5.51, "below_conduction_band_eV": 0.85}], "formation_energy_with_fermi_level_at_valence_band_top_eV": {"+1": -2.47, "0": 2.77, "-1": 8.28}, "formation_energy_with_fermi_level_in_mid_gap_eV": 0.71, "growth_for_these_energies": {"favours_the_defect": "most", "chemical_potentials_from_elements_at_0_K_eV": {"Cl": -4.07, "O": -6.46}, "in_equilibrium_with": ["elemental La", "solid LaF₃ from the Materials Project", "solid LaOCl from the Materials Project"]}, "unpaired_electrons": {"+1": 0, "0": 1, "-1": 0}, "capture_of_a_carrier": {"charge_before": 0, "captures": "hole", "zero_phonon_line_eV": 5.24, "relaxation_energy_eV": null, "mean_phonon_energy_meV": null, "huang_rhys_factor": null, "classical_barrier_to_nonradiative_capture_eV": null, "emission_peak_if_radiative_eV": null, "emission_width_at_300_K_eV": null}}, "ground_state": {"method": "r²SCAN", "program": "our DFT code", "energy_above_hull_meV_per_atom": 0, "magnetic_order": "none"}, "notes_on_the_results": {"notes": ["Aligned by the mean electrostatic potential, HSE06's valence-band top lies 0.66 eV below r²SCAN's, and its conduction-band bottom 0.63 eV above r²SCAN's, whose gap is 5.08 eV with the supercell's settings. Unless it is said below, a deep level stays put while those edges move, so its depth changes by that edge's shift.", "The formation energies and levels are from single points in our DFT code with r²SCAN, at the same k-point, on the structures that VASP relaxed: the perfect cell's and the defect's at charges of +1, 0 and −1, and also as the trapped electron distorts it. The elements' energies are our DFT code's too, as the chemical potentials are. The structures, the spins, the orbitals that decide which states count and the relaxation that follows a capture are VASP's. So are r²SCAN's own gap and band edges above, and the energy by which the perfect crystal traps a carrier, which therefore compares only roughly with the energies here.", "At a charge of +1, it has 4 La at 2.69 Å, 4 O at 2.89 Å and 2 F at 2.94 Å, where O had 4 La at 2.39 Å, 4 O at 2.88 Å and 2 F at 2.91 Å. At a charge of 0, with one unpaired electron and 46% of the atoms' spin on three La, it has 4 La at 2.69 to 2.72 Å, 4 O at 2.85 to 2.92 Å and 2 F at 2.91 to 2.97 Å, where O had 4 La at 2.39 Å, 4 O at 2.88 Å and 2 F at 2.91 Å. At a charge of −1, it has 4 La at 2.69 to 2.73 Å, 4 O at 2.82 to 2.93 Å and 2 F at 2.89 to 2.99 Å, where O had 4 La at 2.39 Å, 4 O at 2.88 Å and 2 F at 2.91 Å.", "At a charge of 0 the defect can capture a hole from the valence-band top, which frees 5.24 eV. The energy that the atoms then give to phonons is too sensitive to the small forces that were left on the initial structure, so it isn't given, and nor is what follows from it. Any error in HSE06's gap passes into these energies. The hole is taken from its band's edge, though by this method it first traps itself in this crystal, by 0.68 eV, which would lower the zero-phonon line by as much.", "Much of the conduction-band bottom lies on La, whose 4f levels r²SCAN misplaces, so the defect's levels are less sure than usual.", "Cl₂, F₂ and O₂ are taken as no richer than at 1000 K and 1 bar, and all else is at 0 K. With the Fermi level less than 2.47 eV above the valence-band top its energy is below zero, so it would form until it had pushed the Fermi level back.", "Only the nearest neighbours are listed, so longer bonds may be left out. HSE06 often makes so wide a gap too narrow, by a few tenths of an eV or, in the widest, by over 2 eV, so levels may lie further from one edge or both than is given, and one just inside the true gap may be missed. The edges' error also passes into the formation energies of charged states, and of those with a shallow or localised carrier."]}, "run_times": {"this_property": ["Our DFT code, r²SCAN single point, 6 runs: from 8 s (6 atoms, 96 k-points) to 53 s (48 atoms, 1 k-point, spin-polarised) on 4 vCPUs (Intel Xeon), summing to 2.8 min.", "Our DFT code, HSE06 single point with band energies (6 atoms, 64 k-points, bands at 4 k-points): 23 s on 16 vCPUs (AMD EPYC).", "Our DFT code, r²SCAN single point with band energies, 2 runs (6 atoms, 245 k-points): 5 s (bands at 18 k-points) and 9 s (bands at 4 k-points) on 4 vCPUs.", "Our DFT code, r²SCAN DFPT Γ-point phonons, permittivity and Born charges with their ground state (6 atoms, 96 k-points, further k-points of its own for the field's response): 34 s on 4 vCPUs (Intel Xeon).", "pydefect, finite-size charge corrections, 14 runs: 2 to 4 s each on 4 vCPUs, summing to 35 s.", "Its runs, timed or not, include those on the perfect crystal, and any on an element, but not those behind its hull of competing phases."]}}